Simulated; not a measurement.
{"formula": "KInS2", "space_group": "C2/c", "property": "relaxed structure and ground state", "method": {"name": "AM05", "program": "VASP 6.6.1", "in_general": "The crystal is relaxed with density functional theory in VASP, a plane-wave PAW code, using AM05, a GGA functional, with spin. DFT starts from a learned potential's guess (PET-MAD or PET-OMat) where that lies near the starting structure, and from the starting structure too where the guess goes far. A few collinear magnetic orders are tried wherever a moment survives, and the relaxation keeps the starting symmetry unless such an order lowers it. All this is at 0 K, for perfectly ordered crystals, without zero-point energy, spin–orbit coupling, a Hubbard U or long-range dispersion forces. VASP gives the energies, forces and stresses, and our own optimiser moves the atoms and the cell, with the stress corrected for the finite cutoff."}, "values": {"volume_Å3_per_atom": 28.56, "density_g_per_cm3": 3.17, "band_gap_eV": 2.18, "least_direct_gap_eV": 2.18, "magnetic_order": "none"}, "structure": {"cell": {"a": 11.087, "b": 11.088, "c": 15.126, "beta": 100.6}, "sites": [["K", "8f", 0.0349, 0.1882, 0.3845], ["K", "8f", 0.2166, 0.4386, 0.1178], ["In", "8f", 0.1006, 0.1884, 0.6563], ["In", "8f", 0.1475, 0.4364, 0.8441], ["S", "4e", 0, 0.4284, 0.25], ["S", "4e", 0, 0.9471, 0.25], ["S", "8f", 0.048, 0.313, 0.9451], ["S", "8f", 0.2025, 0.0635, 0.5568], ["S", "8f", 0.2405, 0.1879, 0.2494]], "relaxed_in": "AM05", "starting_structure": "a measured one from the Crystallography Open Database", "before_relaxation": {"space_group": "C2/c", "cell": {"a": 11.003, "b": 10.995, "c": 15.021, "beta": 100.6}, "sites": [["K", "8f", 0.0342, 0.1874, 0.384], ["K", "8f", 0.2168, 0.4382, 0.1165], ["In", "8f", 0.1004, 0.1885, 0.6552], ["In", "8f", 0.1478, 0.4361, 0.8448], ["S", "4e", 0, 0.4284, 0.25], ["S", "4e", 0, 0.9487, 0.25], ["S", "8f", 0.0485, 0.3129, 0.9464], ["S", "8f", 0.2017, 0.0643, 0.5557], ["S", "8f", 0.2403, 0.1879, 0.2494]]}}, "measured": ["Measured at an unlisted temperature: a = 11.003 Å, b = 10.995 Å, c = 15.021 Å and β = 100.60° (Eisenmann and Hofmann, Zeitschrift für Kristallographie 195, 318, 1991; COD 8104474). The relaxed volume is 2.3% larger. In the measured cell, the relaxed fractional coordinates put every atom within 0.03 Å of its measured place."], "notes_on_the_results": {"notes": ["Relaxed KInS₂: space group C2/c, 32 atoms in the primitive cell, 28.56 Å³ per atom, 3.17 g/cm³", "Neighbours: K1 has 6 S at 3.21 to 3.34 Å [distorted KS₆ trigonal prism; 2 more S at 3.99 to 4.05 Å]. K2 has 6 S (1 at 3.23, 1 at 3.25 and 4 at 3.40 Å) [distorted KS₆ trigonal prism; 2 more S at 4.01 to 4.05 Å]. In1 and In2 have 4 S at 2.46 to 2.47 Å [InS₄ tetrahedron, angles 105 to 112°]. S1, S2 and S5 have 2 In at 2.47 Å (105° apart) and 4 K at 3.33 to 3.40 Å. S3 and S4 have 2 In at 2.46 to 2.47 Å (105 to 106° apart) and 2 K at 3.21 to 3.25 Å. The shortest In–In distance is 3.89 Å, K–In 3.90 Å and K–K 3.91 Å.", "Elemental S couldn't be calculated in AM05, so there is no formation energy.", "Magnetism: no moments survive from a start with parallel spins.", "Band gap (AM05): 2.18 eV, direct, at Γ. The valence bands are as high at a point near k = (0.18, 0.18, −0.12), to within 0.01 eV. Here k is in the reciprocal axes of the conventional cell."]}, "run_times": {"this_calculation": ["The learned potential PET-MAD, first guess at the structure, which DFT may not use (32 atoms): 13 s on 4 vCPUs (AMD EPYC).", "VASP, AM05 single point, 2 runs (32 atoms): 2.6 min (9 k-points, spin-polarised, light settings) and 4.8 min (24 k-points) on 32 vCPUs (AMD EPYC).", "The learned potential PET-OMat, finite-difference Hessian to precondition DFT's relaxation (32 atoms): 12 s on 4 vCPUs (Intel Xeon).", "VASP, AM05 relaxation (32 atoms, 9 k-points, 3 steps): 6.8 min on 32 vCPUs (AMD EPYC).", "VASP, AM05 single point with band energies (32 atoms, 12 k-points, bands at 76 k-points): 27 min on 32 vCPUs (AMD EPYC).", "Together these used 22 vCPU-hours."]}}